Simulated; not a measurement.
{"formula": "Mg2Cu", "space_group": "Fddd", "property": "relaxed structure and ground state", "method": {"name": "HSEsol", "program": "dft", "in_general": "The crystal is relaxed with density functional theory in a plane-wave PAW code, using HSEsol, a hybrid of PBEsol with a quarter of exact exchange at short range, with spin. DFT starts from a learned potential's guess (PET-MAD or PET-OMat) where that lies near the starting structure, and from the starting structure too where the guess goes far. A few collinear magnetic orders are tried wherever a moment survives, and the relaxation keeps the starting symmetry unless such an order lowers it. All this is at 0 K, for perfectly ordered crystals, without zero-point energy, spin–orbit coupling, a Hubbard U or long-range dispersion forces. Here r²SCAN relaxes each crystal first and searches its magnetic orders. HSEsol then relaxes it again on a coarser k-mesh, and its energy is corrected to the usual mesh by the change that r²SCAN shows between the two. In HSE06, where we tested it, that leaves an error of about 2 meV per atom in an insulator, and up to 20 in a metal. Where both functionals give a crystal no moments and a gap of over 0.15 eV, and r²SCAN shows that the coarser mesh displaces its structure, that is corrected in the same way.", "caveats": ["HSEsol keeps HSE06's screening length, which HSE06's authors chose partly by its agreement with 13 solids' measured band gaps."]}, "notes": ["HSEsol began from r²SCAN's result, and ran on a coarser k-mesh. Its energy is corrected to the usual mesh by the change that r²SCAN shows between the two, which in a metal leaves it uncertain by 5 to 20 meV per atom."], "values": {"volume_Å3_per_atom": 17.78, "density_g_per_cm3": 3.49, "formation_energy_eV_per_atom": -0.103, "band_gap_eV": 0.0, "magnetic_order": "none"}, "structure": {"origin_choice": 2, "cell": {"a": 5.237, "b": 8.983, "c": 18.146}, "sites": [["Mg", "16f", 0.125, 0.2907, 0.125], ["Mg", "16g", 0.125, 0.125, 0.5405], ["Cu", "16g", 0.125, 0.125, 0.2515]], "relaxed_in": "HSEsol", "starting_structure": "a measured one from the Crystallography Open Database", "before_relaxation": {"space_group": "Fddd", "origin_choice": 2, "cell": {"a": 5.284, "b": 9.07, "c": 18.25}, "sites": [["Mg", "16f", 0.125, 0.286, 0.125], ["Mg", "16g", 0.125, 0.125, 0.536], ["Cu", "16g", 0.125, 0.125, 0.253]]}}, "measured": ["Measured at an unlisted temperature: a = 5.284 Å, b = 9.070 Å and c = 18.250 Å (Zeitschrift für Metallkunde 42, 321, 1951; COD 1525235). The relaxed volume is 2.4% smaller. In the measured cell, the relaxed fractional coordinates put every atom within 0.09 Å of its measured place."], "notes_on_the_results": {"notes": ["Relaxed Mg₂Cu: space group Fddd, 12 atoms in the primitive cell, 17.78 Å³ per atom, 3.49 g/cm³", "Neighbours: Mg1 has 4 Cu (2 at 2.70 and 2 at 2.74 Å) and 11 Mg at 2.98 to 3.38 Å. Mg2 has 4 Cu (2 at 2.69 and 2 at 2.73 Å) and 11 Mg at 2.99 to 3.38 Å. Cu has 2 Cu at 2.60 Å and 8 Mg at 2.69 to 2.74 Å.", "Formation energy: −0.103 eV per atom, from hcp Mg (space group P6_3/mmc) and fcc Cu (space group Fm-3m).", "Magnetism: no moments. No lower state with moments came from a search in r²SCAN.", "r²SCAN had relaxed the crystal to 17.74 Å³ per atom.", "Band gap (HSEsol): none, so it is a metal."]}, "run_times": {"this_calculation": ["r²SCAN single point, 5 runs (12 atoms): from 11 s (75 k-points) to 30 s (189 k-points, spin-polarised, light settings) on 4 vCPUs, summing to 1.8 min.", "r²SCAN single point, 2 runs (12 atoms, 448 k-points): 12 to 16 s each on 16 vCPUs (Intel Xeon).", "r²SCAN relaxation, 2 runs (12 atoms, 4 steps): 7 s (192 k-points) and 21 s (448 k-points) on 16 vCPUs.", "HSEsol relaxation (12 atoms, 75 k-points, 4 steps): 2.5 min on 16 vCPUs (AMD EPYC).", "Together these used 62 vCPU-minutes."]}}